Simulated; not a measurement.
{"formula": "Cs2NpO2Br4", "space_group": "C2/m", "property": "magnetic ground state among collinear orders", "method": {"name": "r²SCAN+rVV10", "program": "dft", "known_error": "On compounds of Ce, Yb and the actinides in our tests, it told rightly whether a magnet has a net moment or is an antiferromagnet in 29 of 41, and gave moments to 30 of 43 that have no magnetic order."}, "notes": ["The moments are spins alone, and a site's is that within a sphere whose radius is about 0.4 of its atom's shortest bond.", "The values with spin–orbit coupling rest on a further run, with no atom moved and the spins started along c. All the others leave it out. A small change in an actinide's spin doesn't show that the coupling matters little.", "A partly filled 5f shell has several states in r²SCAN, and a calculation can end in one that is up to 0.1 eV per atom above the lowest, with another gap and another ranking of the magnetic orders.", "The moments on neptunium are the spins alone, without the orbital moment, which opposes the spin and is usually as large or larger. The real moments on neptunium, and their order, may be quite different, or they may vanish.", "r²SCAN puts the filled 5f levels of neptunium too high and the empty ones too low, so the real gap may be much wider than r²SCAN's, as it was by 1.5 to 2 eV in our tests of three dioxides.", "With spin–orbit coupling a gap in r²SCAN+rVV10 is usually too narrow, so it needn't be nearer the real one than the gap without."], "caution": "Some of these results are doubtful; see the notes after them.", "values": {"magnetic_order": "antiferromagnetic", "kind_of_order_is_decided_in_this_method": false, "net_moment_μB_per_formula_unit": 0.0, "site_moments_μB": {"Np": [0.84, -0.84], "O": [0.04, -0.04]}, "with_spin_orbit": {"sizes_of_spin_moments_μB": {"Np": 0.77}}, "without_it_on_the_same_k_points": {"sizes_of_spin_moments_μB": {"Np": 0.84}}, "list_of_orders": [{"order": "the ground state's order (spins opposed in all of the Np–Np pairs at 6.07 Å and half at 7.27 Å)", "energy_meV_per_magnetic_atom": -0.4}, {"order": "spins opposed in none of the Np–Np pairs at 6.07 Å and half at 7.27 Å", "energy_meV_per_magnetic_atom": -0.4}, {"order": "spins opposed in none of the Np–Np pairs at 6.07 Å and all at 7.27 Å", "energy_meV_per_magnetic_atom": 0.0}, {"order": "spins opposed in all of the Np–Np pairs at 6.07 Å and none at 7.27 Å", "energy_meV_per_magnetic_atom": 0.0}, {"order": "parallel spins", "energy_meV_per_magnetic_atom": 0}]}, "structure": {"cell": {"a": 12.203, "b": 7.897, "c": 6.071, "beta": 103.18}, "sites": [["Cs", "4i", 0.3298, 0, 0.6698], ["Np", "2a", 0, 0, 0], ["O", "4i", 0.1172, 0, 0.2312], ["Br", "8j", 0.1014, 0.2559, 0.7955]], "relaxed_in": "r²SCAN+rVV10", "starting_structure": "a calculated one, made by putting other elements into a structure from the Materials Project or the Crystallography Open Database and relaxing it with the learned potential PET-OMat"}, "ground_state": {"method": "r²SCAN+rVV10", "program": "dft", "energy_above_hull_meV_per_atom": 7}, "notes_on_the_results": {"notes": ["By their coarse meshes of k-points, the list's energies can be several meV off.", "The lowest orders that were compared lie within 1 meV per magnetic atom of each other, so in this method the crystal would order only below about 10 K, if at all, unless other pairs of spins couple more strongly.", "The crystal lies 7 meV per atom above another structure of this formula, one built by analogy with a form of Cs₂UO₂Br₄, in space group P2_1/c.", "The magnetic order is undecided, since the lowest states are too close to rank with confidence. One of them has a net moment of 1.0 μB per formula unit, and the values are for another. Spins are opposed in all of the Np–Np pairs at 6.07 Å and in half at 7.27 Å. The spins form alternating (1 1 −1) layers, 4.7 Å apart. With its spins parallel, the net moment is 1.00 μB per formula unit, which counts the spin outside the spheres too.", "This is the lowest state found from 11 collinear starts. The list's distances and energies, per Np, are from rougher runs with fewer k-points, on the structure relaxed from parallel spins. With the full k-points, and relaxed only where that promised a gain, this state lies 0.4 meV per Np below parallel spins. Relaxing this order promised next to no gain, so its structure is the one to which the parallel start relaxed. The gap depends on the order: in r²SCAN+rVV10 and on the same k-points, another state, with a net moment of 1.0 μB per formula unit, has a gap that is 0.09 eV narrower. The list leaves out further states, from 0.0 up."]}}